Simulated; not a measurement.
{"formula": "Ba2SrBi2", "space_group": "Cmc2_1", "property": "Raman spectrum", "method": {"name": "harmonic modes at Γ, from force constants by displacements in r²SCAN+rVV10, and Born charges and Raman tensors by perturbation theory in r²SCAN, with Placzek's formula for a powder's areas at 532 nm and 300 K, off resonance", "program": "The DFT code, with our own scripts for the modes, their symmetries and their areas", "known_error": "In our tests on 40 insulators, half of 110 measured Raman lines were met within 1.4%, and nine in ten within 7%; the line of largest area was the one that is measured strongest in 8 of 10 crystals (whose spectra we took from memory), and no efficiency was set against a measured one."}, "notes": ["Strongest means of largest area. Widths aren't calculated, and a narrow line may stand taller.", "Only a few kinds of bond are examined in naming a mode's motion, so it may also stretch others.", "The vibrations are calculated without spin–orbit coupling, which can shift them with such heavy atoms.", "Stability away from Γ wasn't calculated.", "The remaining notes are on the crystal's structure and ground state.", "Without spin–orbit coupling, the gap in r²SCAN+rVV10 of a compound of Pb, Bi or Po can be far wider than the real one, as it is in PbTe and Bi₂Te₃.", "With spin–orbit coupling a gap in r²SCAN+rVV10 is usually too narrow, so it needn't be nearer the real one than the gap without."], "caution": "Some of these results are doubtful; see the notes after them.", "values": {"lines_allowed_by_symmetry": 27, "strongest_line_cm-1": 65, "strongest_line_percent_of_area": 21, "strongest_line_efficiency_1e-9_per_cm_per_sr": 1200, "total_efficiency_1e-9_per_cm_per_sr": 5900, "lines": [{"frequency_cm-1": 35, "symmetry": "A1", "area_percent_of_strongest": null, "kinetic_energy_and_motion": "Bi 65%, Ba 25%"}, {"frequency_cm-1": 42, "symmetry": "B2", "area_percent_of_strongest": null, "kinetic_energy_and_motion": "Bi 79%"}, {"frequency_cm-1": 44, "symmetry": "A1", "area_percent_of_strongest": null, "kinetic_energy_and_motion": "Ba 57%, Bi 43%"}, {"frequency_cm-1": 45, "symmetry": "B1", "area_percent_of_strongest": null, "kinetic_energy_and_motion": "Bi 59%, Ba 39%"}, {"frequency_cm-1": 46, "symmetry": "A2", "area_percent_of_strongest": null, "kinetic_energy_and_motion": "Bi 63%, Ba 29%"}, {"frequency_cm-1": 49, "symmetry": "B2", "area_percent_of_strongest": null, "kinetic_energy_and_motion": "Ba 72%, Bi 21%"}, {"frequency_cm-1": 51, "symmetry": "A1", "area_percent_of_strongest": 39, "kinetic_energy_and_motion": "Bi 58%, Ba 35%"}, {"frequency_cm-1": 51, "symmetry": "A2", "area_percent_of_strongest": "<1", "kinetic_energy_and_motion": "Bi 70%, Ba 26%"}, {"frequency_cm-1": 61, "symmetry": "B2", "area_percent_of_strongest": 1, "kinetic_energy_and_motion": "Bi 79%, Ba 16%"}, {"frequency_cm-1": 65, "symmetry": "A2", "area_percent_of_strongest": 33, "kinetic_energy_and_motion": "Ba 69%, Bi 21%"}, {"frequency_cm-1": 65, "symmetry": "A1", "area_percent_of_strongest": 100, "kinetic_energy_and_motion": "Bi 74%, Ba 16%"}, {"frequency_cm-1": 67, "symmetry": "A1", "area_percent_of_strongest": 27, "kinetic_energy_and_motion": "Ba 81%"}, {"frequency_cm-1": 68, "symmetry": "B1", "area_percent_of_strongest": 34, "kinetic_energy_and_motion": "Ba 59%, Bi 33%"}, {"frequency_cm-1": 70, "symmetry": "A2", "area_percent_of_strongest": 38, "kinetic_energy_and_motion": "Ba 75%, Bi 25%"}, {"frequency_cm-1": 72, "symmetry": "B2", "area_percent_of_strongest": 18, "kinetic_energy_and_motion": "Bi 46%, Ba 43%"}, {"frequency_cm-1": 79, "symmetry": "B2", "area_percent_of_strongest": 5, "kinetic_energy_and_motion": "Ba 59%, Bi 38%"}, {"frequency_cm-1": 81, "symmetry": "B1", "area_percent_of_strongest": 4, "kinetic_energy_and_motion": "Ba 65%, Bi 33%"}, {"frequency_cm-1": 82, "symmetry": "A1", "area_percent_of_strongest": 14, "kinetic_energy_and_motion": "Ba 68%, Bi 27%"}, {"frequency_cm-1": 84, "symmetry": "A1", "area_percent_of_strongest": 71, "kinetic_energy_and_motion": "Ba 70%, Bi 27%"}, {"frequency_cm-1": 88, "symmetry": "B2", "area_percent_of_strongest": 17, "kinetic_energy_and_motion": "Bi 49%, Ba 27%, Sr 24%"}, {"frequency_cm-1": 92, "symmetry": "B2", "area_percent_of_strongest": 3, "kinetic_energy_and_motion": "Ba 86%"}, {"frequency_cm-1": 111, "symmetry": "A1", "area_percent_of_strongest": 31, "kinetic_energy_and_motion": "Sr 69%, Bi 29%; stretches Sr–Bi"}, {"frequency_cm-1": 117, "symmetry": "B2", "area_percent_of_strongest": 12, "kinetic_energy_and_motion": "Sr 51%, Ba 43%; stretches Sr–Bi"}, {"frequency_cm-1": 130, "symmetry": "B2", "area_percent_of_strongest": 9, "kinetic_energy_and_motion": "Sr 81%; stretches Sr–Bi"}, {"frequency_cm-1": 132, "symmetry": "A1", "area_percent_of_strongest": 20, "kinetic_energy_and_motion": "Sr 78%; stretches Sr–Bi"}, {"frequency_cm-1": 142, "symmetry": "A2", "area_percent_of_strongest": 1, "kinetic_energy_and_motion": "Sr 77%, Bi 22%; stretches Sr–Bi"}, {"frequency_cm-1": 143, "symmetry": "B1", "area_percent_of_strongest": "<1", "kinetic_energy_and_motion": "Sr 77%, Bi 21%; stretches Sr–Bi"}], "optical_modes_by_where_symmetry_allows_them": {"Raman": "5A2", "Raman and infrared": "9A1 + 4B1 + 9B2"}, "mean_electronic_permittivity": 8.63}, "structure": {"cell": {"a": 5.279, "b": 19.91, "c": 8.606}, "sites": [["Ba", "4a", 0, 0.0363, 0], ["Ba", "4a", 0, 0.2001, 0.3322], ["Sr", "4a", 0, 0.4014, 0.1591], ["Bi", "4a", 0, 0.1819, 0.7616], ["Bi", "4a", 0, 0.4365, 0.7822]], "relaxed_in": "r²SCAN+rVV10", "starting_structure": "a calculated one from the Alexandria database"}, "ground_state": {"method": "r²SCAN+rVV10", "program": "dft", "energy_above_hull_meV_per_atom": 34, "magnetic_order": "none"}, "notes_on_the_results": {"notes": ["Its lines under 50 cm⁻¹ aren't counted among the strongest, in the shares or in the efficiencies. They lie close to the laser's own line, and their areas go nearly as the inverse square of an unsure frequency. As calculated, and in percent of the strongest line above 50 cm⁻¹, those areas are 68 at 35, 7 at 42, 160 at 44, 53 at 45, 17 at 46 and 23 at 49 cm⁻¹.", "The line at 84 cm⁻¹ is 71% as strong as the strongest, so the calculation's error could make them change places.", "A spectrum might not resolve the strongest and the lines at 65.1 and 67.2 cm⁻¹. As one line, they would have an efficiency of 1986 × 10⁻⁹ per cm and steradian, but only vibrations that symmetry makes equal count as one line here.", "In the vibration at 65 cm⁻¹, with the largest move of an atom taken as 0.1 Å, the first-order changes of length include +0.02 to +0.07 Å for Sr–Bi (3.24 to 3.40 Å long, and changing most at 3.40) and −0.11 to +0.05 Å for Ba–Bi (3.55 to 3.82 Å long, and changing most at 3.82).", "For the three strongest lines above 50 cm⁻¹, the sites with at least 15% of the kinetic energy are: Bi2 (52%) and Bi1 (22%) in the A1 line at 65 cm⁻¹; Ba2 (61%) and Bi1 (27%) in the A1 line at 84 cm⁻¹; Bi1 (30%), Bi2 (28%) and Ba2 (26%) in the A1 line at 51 cm⁻¹. An element's sites are numbered in the structure's order.", "With a least direct gap of only 1.10 eV in r²SCAN+rVV10, the Raman strengths are rough, and in our test a gap of 1.2 eV gave ZnO the wrong strongest line. They grow fast as a gap narrows, so any error in the gap shows in them, and a laser of 2.33 eV that is near the real gap, or above it, gives other strengths, by resonance.", "Polar modes are given at their transverse frequencies, with only the Raman area that is scattered within about 15 cm⁻¹ of those. Their longitudinal and oblique waves scatter at other frequencies, up to 148 cm⁻¹, and are left out of the lines, the total and the shares."]}, "run_times": {"this_property": ["r²SCAN+rVV10 finite-difference Γ-point phonons with their ground state (10 atoms, 48 k-points): 1.7 min on 16 vCPUs (AMD EPYC).", "r²SCAN DFPT permittivity and Born charges with their ground state (10 atoms, 48 k-points, 162-point k-mesh for the density and further k-points of its own for the field's response): 2.2 min on 16 vCPUs (AMD EPYC).", "r²SCAN DFPT Raman tensors and χ⁽²⁾ with their ground state (10 atoms, 75 k-points, 700-point k-mesh for the density and further k-points of its own for the field's response): 18 min on 16 vCPUs (Intel Xeon).", "Together these used 6.0 vCPU-hours."]}}